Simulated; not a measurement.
{"material": "amorphous Sn₆Se₉₄", "nominal_atomic_percent": {"Se": 94.0, "Sn": 6.0}, "how_its_cells_were_made": "A learned potential (a NEP) cooled 6 melts of about 100 atoms (starting temperature 1200 K) at 0.7 K/ps, under 0.3 GPa, and another, PET-MAD, annealed them. VASP, in r²SCAN+rVV10 without spin, then relaxed each glass's atoms and volume at 0 K. The melts were cooled under a load, which was chosen to bring six trial glasses near their measured densities. So fast a quench leaves more disorder than a real glass has, and the composition may really crystallise or unmix.", "cell": "Number 5 of 6. One cell's values scatter about the glass's.", "atoms_in_the_cell": {"Se": 94, "Sn": 6}, "structure": {"method": "A learned potential's quench, last relaxed in r²SCAN+rVV10 by our DFT code.", "cubic_cell_side_angstrom": 14.464, "positions_angstrom": {"Se": [[12.25, 12.1, 3.39], [5.05, 2.36, 2.82], [3.32, 8.6, 10.48], [1.59, 12.38, 14.15], [0.74, 3.72, 7.86], [4.04, 7.86, 7.33], [6.93, 0.28, 2.91], [9.97, 6.9, 11.71], [8.8, 5.81, 6.13], [10.85, 6.92, 6.51], [2.82, 4.3, 10.79], [4.63, 11.57, 2.58], [12.78, 10.79, 9.3], [11.45, 6.57, 4.25], [10.75, 9.31, 14.05], [1.3, 10.64, 1.27], [13.2, 5.93, 13.72], [0.64, 13.8, 10.83], [3.25, 10.8, 4.45], [7.04, 13.14, 13.14], [1.62, 9.72, 11.76], [10.41, 1.12, 1.2], [1.19, 3.36, 0.32], [6.02, 2.48, 0.64], [13.43, 10.14, 3.97], [8.65, 13.55, 9.97], [6.24, 8.84, 7.47], [12.34, 8.82, 1.22], [7.7, 11.03, 14.05], [0.03, 8.95, 0.23], [13.29, 2.2, 10.54], [13.54, 13.64, 2.18], [5.67, 11.96, 9.43], [9.81, 7.89, 3.28], [8.67, 10.27, 10.99], [4.24, 7.02, 11.9], [6.47, 7.53, 12.67], [7.85, 11.25, 4.08], [6.53, 2.08, 9.09], [2.25, 11.27, 7.89], [7.82, 7.22, 4.55], [2.19, 0.38, 9.41], [9.7, 4.47, 0.21], [9.46, 9.36, 8.97], [5.98, 4.12, 4.1], [7.91, 3.85, 11.99], [13.5, 2.16, 8.2], [4.72, 4.21, 14.17], [4.19, 0.4, 10.57], [6.34, 6.87, 0.46], [8.13, 0.59, 8.26], [8.64, 12.93, 2.65], [6.29, 10.18, 10.76], [1.75, 1.55, 13.42], [0.41, 6.05, 2.79], [12.09, 10.27, 11.58], [2.71, 5.81, 2.33], [4.69, 9.68, 1.28], [9.84, 2.19, 5.37], [4.05, 1.84, 6.51], [0.3, 4.64, 4.72], [11.55, 3.12, 0.68], [0.97, 5.25, 13.36], [12.95, 3.16, 4.57], [12.75, 12.22, 12.71], [14.11, 5.8, 7.78], [11.33, 13.5, 7.1], [5.03, 13.48, 14.25], [11.34, 3.45, 10.82], [1.88, 1.96, 3.16], [10.97, 13.78, 12.71], [11.06, 0.11, 5.07], [3.55, 11.91, 13.02], [6.88, 8.76, 1.75], [5.98, 5.7, 9.02], [14.19, 6.76, 9.93], [9.7, 10.61, 5.37], [6.79, 1.87, 12.28], [3.83, 7.37, 3.64], [4.36, 6.22, 5.69], [4.64, 14.01, 6.39], [9.44, 12.06, 7.24], [9.75, 11.33, 0.7], [8.64, 4.55, 2.32], [4.17, 4.22, 8.87], [1.15, 9.41, 6.93], [6.12, 11.08, 7.15], [6.12, 2.89, 6.17], [2.83, 14.34, 2.54], [0.49, 13.91, 5.99], [13.42, 9.98, 6.33], [10.79, 0.07, 10.52], [7.78, 4.13, 9.5], [9.24, 7.01, 9.48]], "Sn": [[8.82, 2.06, 2.99], [12.27, 5.76, 11.33], [2.69, 13.26, 4.88], [3.98, 2.46, 12.29], [14.15, 0.92, 4.02], [0.71, 11.37, 9.95]]}}, "density": {"method": "The volume that VASP's r²SCAN+rVV10 gave after the learned potential's quench.", "known_error": "It was about 4% under the measured density in 32 chalcogenide glasses and films.", "g_per_cm3": 4.46}, "thermal_conductivity": {"method": "Calculated by the harmonic theory of Allen and Feldman, in r²SCAN+rVV10 without spin, by our plane-wave PAW DFT code. That relaxed the cell's atoms again at its volume, to 0.003 eV/Å, and found its force constants by perturbation theory, at 300 eV and Γ. They were interpolated to 4×4×4 wavevectors, with the long-ranged forces of the Born charges. A mode's diffusivity sums its couplings to the others by the heat flux, and we gave that sum's delta function a Gaussian's standard deviation of 0.33 meV, which is four spacings of the lower half of the modes. The modes have Bose–Einstein statistics, and the structure is frozen at every temperature. Anharmonicity, the long free paths of sound waves, any electrons' heat and a film's interfaces are left out.", "known_error": "It usually reads low, and it failed its check on changes. For about 35 chalcogenide glasses and films at room temperature, it gave a median of about 0.75 of the measured value, and 0.6 to 1.15 for eight in ten. Most bulk selenides read about 0.7, as did Ge₂Sb₂Te₅, the best-measured film, while one laboratory's films and two Te-rich glasses mostly read high. It followed the changes among bulk Ge–Ga–Se glasses, but among like tellurides it did worse than assuming none. Other temperatures are unchecked, and many such glasses soften or crystallise below 600 K.", "at_300_k_w_per_m_k": 0.142, "along_x_y_and_z_at_300_k_w_per_m_k": [0.138, 0.142, 0.145], "by_temperature_w_per_m_k": {"100 K": 0.132, "150 K": 0.138, "200 K": 0.14, "250 K": 0.141, "300 K": 0.142, "400 K": 0.142, "500 K": 0.143, "600 K": 0.143}}, "dielectric_response": {"method": "Perturbation theory in r²SCAN+rVV10 by our DFT code, on one shifted k-point, with the ions' part from the harmonic modes at Γ. One soft mode can dominate that part in a cell.", "known_error": "These weren't checked against measurements, and defect levels in a quenched cell's gap can inflate them. In 99 chalcogenide cells the electronic constant was a median 6% above that of a method in VASP, and the static one 9%. In this cell, the program warned that the k-points may be too few for this response.", "electronic_dielectric_constant": 8.77, "static_dielectric_constant": 12.7, "mean_born_charges_e": {"Se": -0.18, "Sn": 2.88}}, "run_times": ["r²SCAN+rVV10 relaxation, perturbation theory with a field and Allen–Feldman sums in our DFT code (100 atoms): 1,099 s on 16 vCPUs (AMD EPYC)."]}